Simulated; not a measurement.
{"formula": "LaSnSb2", "space_group": "P4/nmm", "property": "Bader charges", "method": {"name": "r²SCAN+rVV10, with Bader's analysis of the density", "program": "our DFT code", "known_error": "In our tests on over 100 crystals, our DFT code's and VASP's mean charges of an element differed by 0.01 e in the median, and by about 0.3 e at most, in perchlorates, where our DFT code's match a calculation with all the electrons."}, "notes": ["Sites are numbered by element in the order of the structure's list, and are given only where an element's atoms differ by 0.05 e or more.", "A Bader charge is not an oxidation state: in a salt it's usually smaller, and in an alloy it also counts how the atoms share the space.", "Our own script averages the atoms' charges, and gives any maximum of the density on a bond between two like atoms of a non-metal or metalloid to those atoms.", "Electrons between the atoms, as in an electride, count as an atom's unless the density has a maximum there.", "The values leave out spin–orbit coupling."], "values": {"mean_charges_e": {"La": 1.47, "Sn": 0.03, "Sb": -0.75}, "charges_of_unlike_sites_e": {"Sb1": -0.52, "Sb2": -0.98}, "mean_basin_volumes_Å3": {"La": 23.3, "Sn": 28.5, "Sb": 32.8}}, "structure": {"origin_choice": 2, "cell": {"a": 4.442, "c": 11.901}, "sites": [["La", "2c", 0.25, 0.25, 0.2826], ["Sn", "2a", 0.75, 0.25, 0], ["Sb", "2b", 0.75, 0.25, 0.5], ["Sb", "2c", 0.25, 0.25, 0.7801]], "relaxed_in": "r²SCAN+rVV10", "starting_structure": "a calculated one from the Alexandria database"}, "ground_state": {"method": "r²SCAN+rVV10", "program": "our DFT code", "energy_above_hull_meV_per_atom": 115, "magnetic_order": "none"}, "run_times": {"this_property": ["Our DFT code, r²SCAN+rVV10 single point with Bader charges (8 atoms, 384 k-points): 42 s on 4 vCPUs (Intel Xeon)."]}}